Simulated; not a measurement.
{"fragment": "CH2CHCCH2", "formula": "C4H5", "face": "Rh(211)", "about": "Part of a network of reactions for the thermal atomic layer deposition of Rh on itself. The slab was cut from the crystal at rev-vdW-DF2's lattice (a = 3.811 Å), and is 8.4 Å thick, with its lowest 50% of atoms held. It has (111) terraces three atoms wide, between (100) steps. In rev-vdW-DF2's tests of this slab with Cl, CO and an adatom, a finer k-mesh than the energies' moved an energy of adsorption by up to 0.02 eV (1.3%), a wider cell (where the site was the same) by 0.006 eV (0.4%), and more held layers by 0.03 eV (1.7%), where the percentages are of those energies' mean size. The clean slab has no moment in rev-vdW-DF2, but r²SCAN+rVV10 has a magnetic state that is 2 meV an atom lower, which isn't used.", "method": "Plane-wave PAW DFT. rev-vdW-DF2 made the structures and vibrations, from starts that learned potentials proposed, and r²SCAN+rVV10, optB88-vdW and RPBE are single points on those structures. optB88-vdW is close kin to rev-vdW-DF2, so their agreement shows little, and RPBE has no dispersion, so it binds large fragments too weakly. A star marks what is adsorbed. Each fragment is alone in its cell on a clean face, where a film that grows is crowded and rough. Energies are electronic, with no zero-point energy unless they say so. The slab is Rh72, with its lowest 36 atoms held, in a cell of 1.07 nm² by 25 Å, with a dipole correction. Its k-mesh is 2×2 shifted for structures and 3×3 for energies, which are extrapolated from a Gaussian smearing of 0.2 eV. Each energy had a search for lower electronic states. rev-vdW-DF2's also tested for a magnet, and the other methods have spin only where it found one. Free molecules and solids were relaxed in rev-vdW-DF2 too, in cells and meshes of their own, and each method has one cutoff for them and the slab. Atoms count as bonded within 1.22 times the sum of their covalent radii plus 0.1 Å, and hollows of different stacking aren't told apart. Wavenumbers are with the slab held still, so by the reduced mass the stretch of a bond to one of its atoms is too low, by up to about half where that atom is much the lighter.", "search": "The learned potential PET-MAD relaxed 112 starts, which were made by docking it at random sites. It then tried 64 changes to the lowest. Another learned potential relaxed 144 more starts. DFT relaxed 5 of the proposed structures.", "known_errors": ["Against 9 binding energies of H, O and small molecules on Ru, Rh and Ir, derived from measurements, the mean absolute error was 0.33 eV (29% of the mean size) in rev-vdW-DF2, 0.49 (43%) in r²SCAN+rVV10, 0.33 (29%) in optB88-vdW and 0.29 (25%) in RPBE. In rev-vdW-DF2, all of them were too strong. RPBE's error is mostly that of NH₃ and two alkanes, which it binds too weakly or not at all. In rev-vdW-DF2, 7 differences between them of over 0.2 eV (0.61 on average) were 25% off, and 100% had the right sign. So rev-vdW-DF2 missed our pass mark (0.2 eV and 25%, with differences under 50% off and 85% right in sign). Trends between faces are barely tested. No measured case had a halogen, a precursor or a large ligand, or was on Mo or a compound.", "A random 75 early fragments were searched again, about three times as hard and from another seed. In rev-vdW-DF2 that found a state over 0.1 eV lower (3% of a mean formation energy) in 6 of them, by at most 0.8 eV. The larger ones among them had had about 50 to 65 starts on PET-MAD, where later ones have 112."], "formation_energy_eV": {"reaction": "4 CH4(g) → CH2CHCCH2* + 5.5 H2(g)", "rev-vdW-DF2": 2.92, "r²SCAN+rVV10": 3.18, "optB88-vdW": 3.0, "RPBE": 4.67, "range": "1.75 eV, 51% of their mean size (0.26 eV without RPBE)", "signs": "agree"}, "in_rev-vdW-DF2": {"bonded": "C to 1 Rh (×3); C to 2 Rh", "bonds_to_the_slab_Å": {"C1–Rh(s)": [2.08], "C4–Rh(s)": [2.1, 2.12], "C5–Rh(s)": [2.23], "C7–Rh(s)": [2.09]}, "own_bonds_Å": {"C1–H2": 1.11, "C1–H3": 1.1, "C1–C4": 1.48, "C4–C5": 1.47, "C5–H6": 1.11, "C5–C7": 1.46, "C7–H8": 1.1, "C7–H9": 1.1}, "bader_charge_e": -0.34, "bader_charges_e": {"C1": -0.11, "H2": 0.03, "H3": 0.03, "C4": -0.19, "C5": -0.09, "H6": 0.04, "C7": -0.12, "H8": 0.05, "H9": 0.03}, "work_function_eV": {"clean": 5.15, "with_it": 4.73}, "d_band_centre_of_the_bonded_atoms_when_clean_eV": -1.76, "largest_move_of_a_slab_atom_Å": 0.19, "wavenumbers_cm-1": "139 179 185 296 339 417 448 477 549 592 641 761 875 943 962 976 1060 1084 1139 1292 1353 1381 2882 2899 2932 2951 3010", "poses_and_their_eV_above_it_on_the_structures_mesh": [["C to 1 Rh (×3); C to 2 Rh", 0.0], ["C to 1 Rh (×2); C to 3 Rh; C to 2 Rh; H to 1 Rh", 0.04], ["C to 1 Rh (×3); C to 2 Rh", 0.15], ["C to 2 Rh (×2); H to 1 Rh; C to 1 Rh (×2)", 0.2]], "structure_Å": "C1 0.00 0.00 1.12; H2 -1.05 -0.02 1.45; H3 0.65 0.48 1.87; C4 0.51 -1.29 0.61; C5 0.13 -2.51 1.34; H6 -0.58 -2.32 2.17; C7 1.02 -3.65 1.53; H8 2.09 -3.45 1.40; H9 0.80 -4.25 2.44; Rh(s) 0.15 1.06 -0.66; Rh(s) -0.19 -1.51 -1.36; Rh(s) 2.20 -0.75 -0.55; Rh(s) -1.53 -3.24 0.05; Rh(s) 0.49 -4.97 0.00"}, "run_times": ["a search for a fragment's poses with the learned potential PET-MAD (81 atoms): 670 s on 16 vCPUs (Intel Xeon).", "relaxations with a learned potential, and not DFT (81 atoms): 22 s on one shared H100.", "rev-vdW-DF2 relaxation of a slab, 6 runs (72 to 81 atoms): 34 to 460 s each on 16 vCPUs (AMD EPYC, Intel Xeon).", "rev-vdW-DF2 single point on a slab, with a search for lower electronic states, 3 runs (72 to 81 atoms): 25 to 1,095 s each on 16 vCPUs (AMD EPYC, Intel Xeon).", "r²SCAN+rVV10 single point on a slab, with a search for lower electronic states, 2 runs (72 to 81 atoms): 122 to 359 s each on 16 vCPUs (AMD EPYC, Intel Xeon).", "optB88-vdW single point on a slab, with a search for lower electronic states, 2 runs (72 to 81 atoms): 38 to 60 s each on 16 vCPUs (AMD EPYC).", "RPBE single point on a slab, with a search for lower electronic states, 2 runs (72 to 81 atoms): 29 to 141 s each on 16 vCPUs (AMD EPYC, Intel Xeon).", "rev-vdW-DF2 force constants of an adsorbate by finite differences in the DFT code, 2 runs (81 atoms): 476 to 494 s each on 16 vCPUs (AMD EPYC)."]}